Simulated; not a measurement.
{"formula": "Ba8Sb5Cl", "space_group": "I-4", "property": "electric field gradients and quadrupole couplings", "method": {"name": "r²SCAN+rVV10", "program": "dft", "known_error": "In our tests on 74 crystals, 83 quadrupole couplings of various elements lay typically 10% from the measured ones, and within 25% four times in five, though small ones can be far off."}, "notes": ["The gradients are for atoms at rest. Vzz is the tensor's principal value of largest size. A coupling is the size of eQVzz/h, for the isotope's tabulated quadrupole moment Q (Stone, IAEA, INDC(NDS)-0833, 2021). A site's number counts its element's sites in the structure's order.", "Spin–orbit coupling is left out, which can move the gradients at and beside Sb. In our tests it moved some heavy elements' by next to nothing, and Bi's in Bi₂Se₃ by over half.", "The remaining notes are on the crystal's structure and ground state.", "Without spin–orbit coupling, a narrow gap in r²SCAN+rVV10 of a compound of Sb, Te, Hg or Tl can be too wide as well as too narrow.", "With spin–orbit coupling a gap in r²SCAN+rVV10 is usually too narrow, so it needn't be nearer the real one than the gap without."], "caution": "Some of these results are doubtful; see the notes after them.", "values": {"sites": {"Ba1": {"Vzz_1e21_V_per_m2": 10.1, "asymmetry": 0.73, "isotope": "137Ba", "quadrupole_coupling_size_MHz": 57.5, "highest_NQR_line_MHz": 31.2}, "Ba2": {"Vzz_1e21_V_per_m2": 9.54, "asymmetry": 0.37, "isotope": "137Ba", "quadrupole_coupling_size_MHz": 54.5, "highest_NQR_line_MHz": 27.8}, "Sb1": {"Vzz_1e21_V_per_m2": 6.53, "asymmetry": 0.0, "isotope": "121Sb", "quadrupole_coupling_size_MHz": 85.8, "highest_NQR_line_MHz": 25.7}, "Sb2": {"Vzz_1e21_V_per_m2": -5.38, "asymmetry": 0.97, "isotope": "121Sb", "quadrupole_coupling_size_MHz": 70.7, "highest_NQR_line_MHz": 18.8}, "Cl": {"Vzz_1e21_V_per_m2": 0.117, "asymmetry": 0.0, "Vzz_axis": "along c", "isotope": "35Cl", "quadrupole_coupling_size_MHz": 0.231, "highest_NQR_line_MHz": 0.116}}}, "structure": {"cell": {"a": 10.369, "c": 10.441}, "sites": [["Ba", "8g", 0.0727, 0.1771, 0.301], ["Ba", "8g", 0.074, 0.3175, 0.9357], ["Sb", "2a", 0, 0, 0], ["Sb", "8g", 0.1279, 0.2482, 0.6206], ["Cl", "2c", 0, 0.5, 0.25]], "relaxed_in": "r²SCAN+rVV10", "starting_structure": "a calculated one from the Alexandria database"}, "ground_state": {"method": "r²SCAN+rVV10", "program": "dft", "energy_above_hull_meV_per_atom": 17, "magnetic_order": "none"}, "notes_on_the_results": {"notes": ["By Löwdin's projections, Cl's p orbital along the axis of Vzz holds 1.84 electrons, and the two across it 1.83 each on average. These counts move charge from anions to cations, so they compare only between sites with like neighbours, and to about 0.03 electron. In our tests an imbalance of under 0.2 electron followed the gradient poorly.", "Where the asymmetry is near 1, Vzz's sign and axis say little."]}, "run_times": {"this_property": ["r²SCAN+rVV10 single point with electric field gradients (14 atoms, 4×4×4 k-mesh): 66 s on 4 vCPUs (Intel Xeon).", "r²SCAN+rVV10 single point (14 atoms, 4×4×4 k-mesh): 96 s on 4 vCPUs (Intel Xeon).", "Together these used 11 vCPU-minutes."]}}